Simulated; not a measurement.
{"formula": "Ba2ZrO4", "space_group": "I4/mmm", "property": "point defect", "of": {"defect": "Nb on Zr's site"}, "method": {"name": "DD-RSH-CAM supercell at one k-point, with the atoms held where r²SCAN left them after a search in PBEsol, and corrected for its size", "program": "VASP 6.6.1, with our DFT code for the band gap and the permittivities, and pydefect 0.10.1 for the correction", "known_error": "Seventeen donors' levels were 0.19 eV from measured ones on average, but the six deeper than 0.1 eV were 0.4 off and the worst 1.7."}, "notes": ["Charges from +1 to −3 were calculated, in a supercell of 63 atoms whose images lie 11.2 Å apart. There, at one mean-value k-point, away from Γ, VASP relaxed 18 defect structures with PBEsol, and then, with r²SCAN, the best at each charge that the defect held. A relaxation stops, often at its first step in the second functional, once it is predicted to gain under 4 meV more in the first or 8 meV in the second, and that gain is counted. One that runs out of steps may have up to 50 meV left. The size correction (after Kumagai and Oba) uses a static permittivity of 20 to 44 by axis.", "Where Nb has a partly filled d or f shell, its levels are less sure, since its structures and spins are r²SCAN's, and a hybrid too can misplace such a shell.", "Each charge's spin was chosen in PBEsol, at a k-point that splits degenerate levels, so a higher one may be the true one. Only the nearest neighbours are listed, so longer bonds may be left out.", "The remaining notes are on the crystal's structure and ground state.", "The gap in r²SCAN is typically 20 to 30% too narrow, by our tests."], "caution": "Some of these results are doubtful; see the notes after them.", "values": {"host_band_gap_eV": 5.94, "stable_charges": null, "transition_levels": [{"charges": "+1/0", "above_valence_band_eV": 4.44, "below_conduction_band_eV": 1.5}, {"charges": "0/-2", "above_valence_band_eV": null, "below_conduction_band_eV": null}]}, "structure": {"cell": {"a": 4.196, "c": 13.474}, "sites": [["Ba", "4e", 0, 0, 0.3527], ["Zr", "2a", 0, 0, 0], ["O", "4c", 0, 0.5, 0], ["O", "4e", 0, 0, 0.1572]], "relaxed_in": "r²SCAN", "starting_structure": "a calculated one from the Materials Project"}, "ground_state": {"method": "r²SCAN", "program": "our DFT code", "energy_above_hull_meV_per_atom": 0, "magnetic_order": "none"}, "notes_on_the_results": {"notes": ["VASP then ran DD-RSH-CAM on five of the defect's structures and on the perfect cell, with the atoms held. Those are the states that were stable in r²SCAN or might become so, and the hybrid hasn't tested any other charge. The valence-band top is the perfect cell's highest level, moved by r²SCAN's step from its k-point to the true top, and the gap of 5.9 eV is DD-RSH-CAM's by our DFT code. DD-RSH-CAM's share of exact exchange falls from 100% at short range to 24% at long range, which is the inverse of the crystal's electronic permittivity, and is half way between at 0.3 Å. Where a band edge is made of d levels whose shell isn't full, DD-RSH-CAM's gap can be far too wide: by 1 to 3 eV in the monoxides from MnO to NiO (Liu et al., 2020, J. Phys.: Condens. Matter 32, 015502). In our tests it is 0.7 eV too wide in TiO₂, whose shell is empty, and in LiCoO₂, whose cobalt has no moment, it is 6.5 eV where HSE06 gives 4.2.", "At a charge of −1 it was run only without spin, between two states that have spin. So a lower state there may have been missed, and the level that skips it isn't settled.", "As the Fermi level rises through the gap, the defect's charge seems to go from +1 to 0, then −2. (+1/0) lies 4.44 eV above the valence-band top and 1.50 eV below the conduction-band bottom. (0/−2) isn't settled, and came out 5.56 eV above the valence-band top and 0.38 eV below the conduction-band bottom. It takes more than one electron at once (negative U), and there the charge −1 lies 0.39 eV higher.", "Counting from the valence-band top, the study from r²SCAN's energies, in HSE06's gap of 4.6 eV, has (+1/0) at 3.41 eV. That puts (+1/0) 1.19 eV below HSE06's conduction-band bottom. That study's energy at a charge of 0 isn't plain r²SCAN's, whose self-interaction tends to spread a carrier. The trapped electron's energy is taken from its orbital, as calculated in the same structure without that carrier. Not all of that study's levels are settled.", "At a charge of +1, it has 6 O at 2.03 Å, where Zr had 6 O at 2.10 Å. At a charge of 0, with one unpaired electron and 85% of the atoms' spin on one Nb, it has 6 O at 2.03 to 2.11 Å, where Zr had 6 O at 2.10 Å. At a charge of −2, with three unpaired electrons and 81% of the atoms' spin on one Nb, it has 6 O at 2.16 to 2.24 Å, where Zr had 6 O at 2.10 Å.", "At a charge of −1, DD-RSH-CAM leaves a force of 1.0 eV/Å, net of any in the perfect cell, on an atom of a localised state that misses being stable by 0.39 eV, so that state might gain up to some tenths of an eV by relaxing. With self-interaction taken out, the study in r²SCAN traps an electron 1.19 eV from the conduction-band bottom, at a charge of 0. Methods can differ by half an eV or more on such a carrier, even on one structure.", "No starting structure put a second electron into the first one's distortion, so a state with two may lie lower than any here, which would deepen its level or add one."]}, "run_times": {"this_property": ["Our DFT code, r²SCAN DFPT permittivity and Born charges with their ground state (7 atoms, 72 k-points, 72-point k-mesh for the density and further k-points of its own for the field's response): 15 s on 4 vCPUs (Intel Xeon 6975P-C).", "Our DFT code, RPA@r²SCAN dielectric matrix at one q-point with its ground state (7 atoms, 9 k-points, 1,065 empty bands, 150 eV screening cutoff): 7 s on 16 vCPUs (AMD EPYC).", "Our DFT code, DD-RSH-CAM single point (7 atoms, 75 k-points): 11 s on 16 vCPUs (AMD EPYC).", "Our DFT code, DD-RSH-CAM's screened stand-in single point with band energies (7 atoms, 75 k-points, bands at 3 k-points): 28 s on 16 vCPUs (AMD EPYC).", "Our DFT code, r²SCAN single point (7 atoms, 72 k-points): 6 s on 4 vCPUs (AMD EPYC).", "Our DFT code, HSE06 single point with band energies (7 atoms, 75 k-points, bands at 3 k-points): 19 s on 16 vCPUs (AMD EPYC).", "Our DFT code, r²SCAN single point with band energies (7 atoms, 147 k-points, bands at 4 k-points): 6 s on 4 vCPUs (AMD EPYC).", "Our DFT code, r²SCAN DFPT Γ-point phonons, permittivity and Born charges with their ground state (7 atoms, 72 k-points, 72-point k-mesh for the density and further k-points of its own for the field's response): 48 s on 4 vCPUs (Intel Xeon Platinum 8259CL).", "pydefect, finite-size charge corrections, 29 runs: 2 to 3 s each on 4 vCPUs (AMD EPYC), summing to 68 s.", "Its runs, timed or not, include those on the perfect crystal, and the semilocal search for the defect's structures."]}}